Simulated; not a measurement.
{"formula": "ScHfTaO6", "space_group": "P4_2nm", "property": "Bader charges", "method": {"name": "r²SCAN, with Bader's analysis of the density", "program": "our DFT code", "known_error": "In our tests on over 100 crystals, our DFT code's and VASP's mean charges of an element differed by 0.01 e in the median, and by about 0.3 e at most, in perchlorates, where our DFT code's match a calculation with all the electrons."}, "notes": ["A Bader charge is not an oxidation state: in a salt it's usually smaller, and in an alloy it also counts how the atoms share the space.", "Our own script averages the atoms' charges, and gives any maximum of the density on a bond between two like atoms of a non-metal or metalloid to those atoms.", "The values leave out spin–orbit coupling.", "The remaining notes are on the crystal's structure and ground state.", "In a wide-gap oxide of Ti, V, Nb, Ta, Mo or W, the gap in r²SCAN is typically 0 to 15% below the measured edge of absorption, by our tests."], "values": {"mean_charges_e": {"Sc": 2.15, "Hf": 2.75, "Ta": 3.07, "O": -1.33}, "mean_basin_volumes_Å3": {"Sc": 8.4, "Hf": 10.0, "Ta": 9.0, "O": 13.6}}, "structure": {"cell": {"a": 4.789, "c": 9.481}, "sites": [["Sc", "2a", 0, 0, 0], ["Hf", "2a", 0, 0, 0.3329], ["Ta", "2a", 0, 0, 0.6671], ["O", "4c", 0.1904, 0.1904, 0.5073], ["O", "4c", 0.1931, 0.1931, 0.8248], ["O", "4c", 0.2046, 0.2046, 0.1698]], "relaxed_in": "r²SCAN", "starting_structure": "a calculated one from the Alexandria database"}, "ground_state": {"method": "r²SCAN", "program": "our DFT code", "energy_above_hull_meV_per_atom": 29, "magnetic_order": "none"}, "run_times": {"this_property": ["Our DFT code, r²SCAN single point with Bader charges (18 atoms, 192 k-points): 23 s on 4 vCPUs (AMD EPYC)."]}}